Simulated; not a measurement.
{"formula": "Ca4ScMg5", "space_group": "P4/mmm", "property": "plasma frequency and Fermi velocity", "method": {"name": "r²SCAN", "program": "The DFT code and BoltzTraP2 26.3.1", "known_error": "In our tests on 28 metals, its plasma frequencies missed the measured ones by 13% in the median and were mostly too high, most of all in the magnets Fe and FeSn, at 1.7 and 2.6 times the measured."}, "notes": ["BoltzTraP2 interpolated the bands from 3125 irreducible k-points. The sums over the Fermi surface are at 300 K, without spin–orbit coupling. The plasma frequency is Drude's, unscreened. All electrons are taken to have one mean free path λ, which isn't calculated. Correlations that make electrons heavier are left out.", "These are the figures of the magnetic order that is given, and can change much with that order."], "caution": "The crystal's structure or ground state is in some doubt; see the notes after the results.", "values": {"plasma_frequency_eV": 4.52, "rms_fermi_velocity_1e5_m_per_s": 5.53, "resistivity_times_mean_free_path_1e-16_ohm_m2": 14.2, "lowest_plasma_frequency_eV": 4.17, "highest_plasma_frequency_eV": 4.68, "resistivity_times_mean_free_path_along_best_axis_1e-16_ohm_m2": 13.5, "resistivity_times_mean_free_path_along_worst_axis_1e-16_ohm_m2": 15.9, "spin_polarisation_of_current_percent": -6}, "structure": {"cell": {"a": 3.83, "c": 20.136}, "sites": [["Ca", "2g", 0, 0, 0.1867], ["Ca", "2g", 0, 0, 0.3958], ["Sc", "1a", 0, 0, 0], ["Mg", "1d", 0.5, 0.5, 0.5], ["Mg", "2h", 0.5, 0.5, 0.0817], ["Mg", "2h", 0.5, 0.5, 0.2918]], "relaxed_in": "r²SCAN", "starting_structure": "a calculated one from the Alexandria database"}, "ground_state": {"method": "r²SCAN", "program": "dft", "energy_above_hull_meV_per_atom": 40, "magnetic_order": "ferromagnetic", "kind_of_order_is_decided_in_this_method": false}, "notes_on_the_results": {"notes": ["The plasma frequency is 4.68 eV in the ab plane and 4.17 along c, with a root mean square of 4.52.", "The resistivity times λ is 13.5 × 10⁻¹⁶ Ω m² in the ab plane and 15.9 along c, with a harmonic mean of 14.2.", "The mean plasma frequency is 3.10 eV for the majority spin and 3.29 eV for the minority spin, which add in squares. In these sums the two spins have 0.37 and 0.38 states per eV and atom, with root-mean-square velocities of 5.41 and 5.64 × 10⁵ m/s. With one relaxation time, the current's spin polarisation is 6%, in favour of the minority spin.", "The remaining notes are on the crystal's structure and ground state.", "The magnetic order is undecided, since the lowest states are too close to rank with confidence. DFT often gives a metal weak moments that the real one lacks, so this one's may not be real."]}, "run_times": {"this_property": ["r²SCAN single point with band energies, 14 runs (10 atoms, 324 k-points, spin-polarised): from 14 s (bands at 84 k-points) to 65 s (bands at 1,042 k-points) on 16 vCPUs (AMD EPYC), summing to 8.2 min.", "BoltzTraP2, band interpolation and Boltzmann transport, 6 runs (10 atoms, 20 bands): from 6 s (44 irreducible k-points) to 75 s (3,125 irreducible k-points) on 4 vCPUs (AMD EPYC), summing to 2.0 min.", "Together these used 2.3 vCPU-hours."]}}